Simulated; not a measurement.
{"formula": "Cs2LiYF6", "space_group": "Fm-3m", "property": "band gap", "method": {"name": "HSE06, without phonons or spin–orbit coupling, but for the values that name the coupling", "program": "dft"}, "values": {"band_gap_eV": 9.65, "gap_type": "direct", "valence_top_at": "Γ", "conduction_bottom_at": "Γ", "least_direct_gap_eV": 9.65, "band_gap_with_spin_orbit_eV": 9.57}, "structure": {"cell": {"a": 8.8}, "sites": [["Cs", "8c", 0.25, 0.25, 0.25], ["Li", "4a", 0, 0, 0], ["Y", "4b", 0.5, 0.5, 0.5], ["F", "24e", 0.2514, 0, 0]], "relaxed_in": "r²SCAN", "starting_structure": "a calculated one from the Materials Project"}, "ground_state": {"method": "r²SCAN", "program": "dft", "energy_above_hull_meV_per_atom": 31, "band_gap_eV": 8.52, "magnetic_order": "none"}, "notes_on_the_results": {"notes": ["The gap with spin–orbit coupling is HSE06's, less the 0.08 eV that the coupling takes from the gap in r²SCAN on this structure."], "on_the_method": {"known_error": "In our tests on 19 halides to which it gave over 6 eV, HSE06 was 2 eV narrower than the measured gap on average."}}, "run_times": {"this_property": ["HSE06 single point with band energies (10 atoms, 3×3×3 k-mesh, bands at 5 k-points): 7 s on 16 vCPUs (Intel Xeon).", "r²SCAN+SOC single point with band energies (10 atoms, 4×4×4 k-mesh, with a search for the band edges over many further k-points): 8 s on 16 vCPUs (Intel Xeon).", "Together these used 4.0 vCPU-minutes.", "Of these, the runs added for a study of the band edges with spin–orbit coupling (methods run: r²SCAN+SOC) used 2.1 vCPU-minutes.", "A calculation may also rest on runs that weren't added for it."]}}